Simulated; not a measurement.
{"formula": "Sr2CaPtO6", "space_group": "P2_1/c", "property": "orbital make-up of the electronic states", "method": {"name": "r²SCAN, with Löwdin's projections of the states", "program": "our DFT code", "known_error": "In our tests on 61 crystals, our DFT code and VASP agreed within 0.05 eV on a centre and 1 point on a share nine times in ten, but another choice of orbitals often changes a share by 10 to 60% of itself, and typically moves a centre by 0.1 eV, or by 0.3 for an early metal's d and 0.7 for a metal's p."}, "notes": ["Our DFT code projects the states on free atoms' orbitals, made orthogonal by Löwdin's method, and our own script averages over energy, so counts and shares are approximate.", "A shell's centre is the mean energy of the middle 80% of its filled states, over all its element's atoms, and its marks are the means around their 10% and 90% points. Its count includes its share of the bonds, so a formally empty shell has one too.", "What a shell has below the lowest energy that is counted, as in the 2s bands of N, O and F, is left out, so its count can be short.", "Energies are from the Fermi level, and states are counted down to −12 eV. A shell may have gaps between its marks, so its centre is a mean and needn't be a level. Weight in a distant band can pull a mark far out, and the centre too.", "Densities of states are of both spins, and are converged to about 5%, except beside narrow peaks and in dips. Those at the Fermi level are averaged over about 0.1 eV, so beside a steep edge they take in its tail.", "The rest of the states lies in shells that aren't named, such as most elements' outer s, or in no orbital, as between the atoms. Most metals' empty p shells aren't projected on, so their neighbours' counts and shares take in part of that weight.", "The empty d shells of Sr and Ca are projected on for the shares, and not for the counts.", "The d shells of Sr and Ca are wide enough to take in part of the neighbours' states, so their weight at the Fermi level can be too high.", "These states are calculated without spin–orbit coupling, which would split Pt 5d.", "The remaining notes are on the crystal's structure and ground state.", "Without a U, r²SCAN can turn an insulating oxide or halide with moments into a metal.", "The magnetic orders were compared without spin–orbit coupling, which is strong on Pt, and can change which is lowest.", "r²SCAN can give a metal moments that are too large, or that the real one lacks, and can choose the wrong order."], "caution": "The crystal's structure or ground state is in some doubt; see the notes after the results.", "values": {"filled_shells": {"Pt 5d": {"electrons_per_atom": 7.0, "centre_eV": -5.28, "lower_mark_eV": -6.3, "upper_mark_eV": -0.6}, "O 2p": {"electrons_per_atom": 5.1, "centre_eV": -2.36, "lower_mark_eV": -5.7, "upper_mark_eV": -0.8}}, "states_at_the_fermi_level_per_eV_per_atom": 0.38, "mean_states_per_eV_per_atom_in_ranges_from_the_fermi_level": {"−1.5 to 0 eV": 0.76, "−0.3 to 0 eV": 0.3, "0 to 0.3 eV": 0.46, "0 to 1.5 eV": 0.13}, "shares_at_the_fermi_level_percent": {"O 2p": 57, "Pt 5d": 34, "Sr 4d": 4, "Ca 3d": 2, "the rest": 4}, "states_at_the_fermi_level_per_eV_per_atom_of_its_element": {"Sr 4d": 0.067, "Ca 3d": 0.06, "Pt 5d": 1.31, "O 2p": 0.36}}, "structure": {"cell": {"a": 5.76, "b": 5.857, "c": 9.974, "beta": 124.85}, "sites": [["Sr", "4e", 0.2597, 0.0439, 0.75], ["Ca", "2a", 0, 0, 0], ["Pt", "2d", 0.5, 0, 0.5], ["O", "4e", 0.1921, 0.0215, 0.2696], ["O", "4e", 0.2682, 0.6917, 0.0391], ["O", "4e", 0.3558, 0.229, 0.0436]], "relaxed_in": "r²SCAN", "starting_structure": "a calculated one from the Alexandria database"}, "ground_state": {"method": "r²SCAN", "program": "our DFT code", "energy_above_hull_meV_per_atom": 26, "magnetic_order": "ferromagnetic"}, "notes_on_the_results": {"notes": ["Within 1.5 eV of the Fermi level the density of states, per eV and atom and averaged over about 0.1 eV, is highest (1.35) at −1.45 eV. It stays above half of that from −2.38 to −1.07 eV, which reaches beyond those 1.5 eV. Within 1.5 eV of the Fermi level it is lowest (0.000) at the upper end of that range.", "The remaining notes are on the crystal's structure and ground state.", "Spin–orbit coupling takes the ground state's density of states at the Fermi level from 0.38 to 0.26 per eV per atom.", "By the formula's charges, its Pt has four 5d electrons, and in an octahedron spin–orbit coupling usually leaves such an ion with no moment (J = 0). So the real crystal may well have no moments on Pt, and no order of them. In our tests K₂OsBr₆ and Ba₂YIrO₆ kept their moments even with the coupling, though both are really non-magnetic (Warzanowski et al., doi:10.1103/PhysRevB.108.125120, 2023; and Hammerath et al., arXiv:1707.06027, 2017)."]}, "run_times": {"this_property": ["Our DFT code, r²SCAN single point with density of states, 2 runs (20 atoms, 180 k-points, 1,056-point k-mesh for the density of states, spin-polarised): 2.1 to 2.8 min each on 16 vCPUs (AMD EPYC).", "Of these, the runs added for the analysis of the shells (methods run: r²SCAN) used 45 vCPU-minutes.", "Of these, the runs added for the analysis of the Fermi level (methods run: r²SCAN) used 33 vCPU-minutes.", "A calculation may also rest on runs that weren't added for it."]}}